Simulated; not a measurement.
{"formula": "Ba2LaTaO6", "space_group": "P2_1/c", "property": "spin–orbit splittings at the band edges", "method": {"name": "r²SCAN with spin–orbit coupling", "program": "dft", "known_error": "In our tests on 11 semiconductors with no atom heavier than tellurium, r²SCAN's split-off energies were typically 5% under the measured ones (in Carrier and Wei, arXiv:cond-mat/0403409), while its gaps are usually too narrow, and its spin splittings have had only one test against measurement (Sakano et al., arXiv:1205.3005)."}, "notes": ["The bands, and so the gap, were made self-consistent with spin–orbit coupling, with no atom moved.", "The crystal has an inversion, which with time reversal keeps every level twofold, so no band's spins are split.", "Coordinates of k are in the reciprocal axes of the conventional cell.", "The remaining notes are on the crystal's structure and ground state.", "In a wide-gap oxide of Ti, V, Nb, Ta, Mo or W, the gap in r²SCAN is typically 0 to 15% below the measured edge of absorption, by our tests."], "structure": {"cell": {"a": 6.165, "b": 6.097, "c": 10.537, "beta": 125.15}, "sites": [["Ba", "4e", 0.2585, 0.0067, 0.752], ["La", "2a", 0, 0, 0], ["Ta", "2d", 0.5, 0, 0.5], ["O", "4e", 0.2029, 0.0045, 0.2737], ["O", "4e", 0.3053, 0.7222, 0.0387], ["O", "4e", 0.3227, 0.2395, 0.5391]], "relaxed_in": "r²SCAN", "starting_structure": "a calculated one from the Materials Project"}, "values": {"r²SCAN_gap_without_the_coupling_eV": 4.13, "r²SCAN_gap_with_the_coupling_eV": 4.11, "valence_top_at": "near k = (0.42, 0.33, −0.33)", "conduction_bottom_at": "Γ", "valence_spin_splitting_meV": 0, "valence_spin_splitting_coefficient_α_eV_Å": 0, "conduction_spin_splitting_meV": 0, "conduction_spin_splitting_coefficient_α_eV_Å": 0}, "ground_state": {"method": "r²SCAN", "program": "dft", "energy_above_hull_meV_per_atom": 0, "magnetic_order": "none"}, "notes_on_the_results": {"notes": ["Without the coupling, neither edge is a threefold level that lies clear of the other bands, so no split-off energy is given."]}, "run_times": {"this_property": ["r²SCAN+SOC single point with band energies (20 atoms, 36 k-points, with a search for the band edges over many further k-points): 26 s on 16 vCPUs (AMD EPYC)."]}}